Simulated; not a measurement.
{"formula": "Ba5Ir2O10", "space_group": "C222_1", "property": "piezoelectric response", "method": {"name": "PBEsol+U (U = 2.5 eV on Ir), from the Berry phases and stresses of strained cells, the Born charges and the vibrations at Γ, at 0 K, in its magnetic order and averaged over that order's domains", "program": "dft", "known_error": "In our tests of r²SCAN on three crystals like wurtzite, d₃₃ was 2 to 20% from the measured one, and a soft crystal's coefficients, or those whose electrons' and atoms' parts largely cancel, can be much further off; none of those tests was on a magnet or was in PBEsol+U."}, "notes": ["The coefficients are the independent ones of one structural domain, in Voigt's notation, with x along a and y in the plane of a and b. e is for a held strain, and d for a free crystal. Both change sign in the inverted crystal.", "The values leave out spin–orbit coupling.", "The remaining notes are on the crystal's structure and ground state.", "The magnetic orders were compared without spin–orbit coupling, which is strong on Ir, and can change which is lowest.", "r²SCAN can choose the wrong magnetic order, or give one to a crystal that really has none."], "caution": "The crystal's structure or ground state is in some doubt; see the notes after the results.", "structure": {"cell": {"a": 6.002, "b": 10.365, "c": 17.827}, "sites": [["Ba", "4b", 0, 0.1655, 0.25], ["Ba", "8c", 0.0071, 0.4991, 0.3674], ["Ba", "8c", 0.0231, 0.1629, 0.0155], ["Ir", "8c", 0.0072, 0.1673, 0.6782], ["O", "4a", 0.3689, 0, 0], ["O", "4b", 0, 0.6789, 0.25], ["O", "8c", 0.0203, 0.0118, 0.6192], ["O", "8c", 0.2165, 0.2431, 0.8838], ["O", "8c", 0.2345, 0.0959, 0.7508], ["O", "8c", 0.2416, 0.2392, 0.616]], "relaxed_in": "r²SCAN", "starting_structure": "a guess, made by putting other elements into another crystal's structure, and relaxing or resizing it with learned potentials"}, "values": {"largest_longitudinal_e_C_per_m2": 0.08, "largest_longitudinal_d_pC_per_N": 1.3, "largest_shear_d_pC_per_N": 3.5, "size_of_hydrostatic_d_pC_per_N": 0.0, "largest_longitudinal_g_mV_m_per_N": 5.5, "largest_thickness_coupling_k2_percent": 0.0, "largest_shear_thickness_coupling_k2_percent": 0.1, "largest_clamped_film_e31f_C_per_m2": 0.11, "largest_harvesting_figure_GPa": 0.05, "e_C_per_m2": {"e14": 0.07, "e25": 0.04, "e36": 0.1}, "d_pC_per_N": {"d14": 2.0, "d25": 1.2, "d36": 3.5}, "elastic_constants_GPa": {"C11": 115, "C12": 58.6, "C13": 72.7, "C22": 98.8, "C23": 58.4, "C33": 210, "C44": 33.4, "C55": 36.1, "C66": 29.2}}, "ground_state": {"method": "r²SCAN", "program": "dft", "energy_above_hull_meV_per_atom": 0, "magnetic_order": "antiferromagnetic"}, "notes_on_the_results": {"notes": ["In r²SCAN the gap is under 0.3 eV, so the crystal was relaxed again in PBEsol+U, with a U of 2.5 eV on Ir. These results are for that crystal, and the structure that is given is the one from which it began. The new cell is 2.9% smaller, and its gap on the k-mesh is 0.37 eV. Part of any difference from a crystal whose values are in another functional is then the functional's.", "The longitudinal e is largest in size along (x, y, z) = (0.58, 0.58, 0.58), at +0.08 C/m². Of that, −0.04 comes from the electrons with the atoms held, and +0.12 from the atoms' shifts, to which the vibration at 93 cm⁻¹ (60% Ba, 23% O and 17% Ir, by kinetic energy) gives +0.09.", "A plate's most nearly longitudinal thickness vibration has a coupling k² of under 0.1%, however the plate is cut. A shear thickness vibration's k² is up to 0.1%, with the normal along (x, y, z) = (0.72, 0.00, 0.69). Its motion is along (x, y, z) = (0.00, 1.00, 0.00), with an e of 0.08 C/m² in size and a stiffness at zero field of 31.2 GPa. The static permittivity along that normal is 24.8.", "In a film that its substrate holds in the plane, the transverse coefficient e₃₁,f, which is the charge on its faces for a stretch in the plane, is up to 0.11 C/m² in size, with the film's normal along (x, y, z) = (0.38, 0.38, 0.85). With that normal, e₃₁,f is −0.11 C/m² for a stretch along (x, y, z) = (−0.70, 0.71, −0.01), against +0.02 for one across that. Of the −0.11, +0.01 comes from the electrons with the atoms held, and −0.12 from the atoms' shifts, to which the vibration at 150 cm⁻¹ (69% Ba, 18% Ir and 13% O, by kinetic energy) gives −0.10. The harvesting figure e₃₁,f²/ε is up to 0.05 GPa, with the normal along (x, y, z) = (0.36, 0.36, 0.86), where the film's relative permittivity is 25.9.", "In size, the largest longitudinal d is 1.3 pC/N, along (x, y, z) = (0.58, 0.58, 0.58). The largest voltage coefficient g of a plate with electrodes on its faces, which is d over the free crystal's permittivity, both along its normal, is 5.5 mV m/N, along (x, y, z) = (0.59, 0.55, 0.59). The largest shear coefficient of any cut is 3.5 pC/N in size, with the field along c, and the shear in the plane normal to the field. The crystal isn't polar, so an equal pressure on all sides gives no polarisation.", "The remaining notes are on the crystal's structure and ground state.", "The crystal's relaxation began in space group Cmc2_1 with 34 atoms in the primitive cell, and didn't keep that symmetry.", "The ground state's band edges weren't searched for again with spin–orbit coupling, so its gap with that may be too wide.", "Without a U, the gap in r²SCAN of a compound with moments on an open d shell can be several times too narrow.", "By the formula's charges, its Ir has four 5d electrons, and in an octahedron spin–orbit coupling usually leaves such an ion with no moment (J = 0). So the real crystal may well have no moments on Ir, and no order of them. In our tests K₂OsBr₆ and Ba₂YIrO₆ kept their moments even with the coupling, though both are really non-magnetic (Warzanowski et al., doi:10.1103/PhysRevB.108.125120, 2023; and Hammerath et al., arXiv:1707.06027, 2017)."]}, "run_times": {"this_property": ["PBEsol+U single point, 7 runs (68 atoms, spin-polarised): from 29 s (12 k-points) to 1.7 min (48 k-points) on 16 vCPUs (AMD EPYC), summing to 6.2 min.", "PBEsol+U search for the lowest filling of the orbitals (68 atoms, 4 k-points, spin-polarised, light settings): 6.1 min on 16 vCPUs (AMD EPYC).", "PBEsol+U relaxation, 2 runs (68 atoms, spin-polarised): 83 s (40 k-points, 2 steps) and 3.5 min (20 k-points, 12 steps) on 16 vCPUs (AMD EPYC).", "PBEsol+U single point with band energies, 3 runs (68 atoms, 40 k-points, spin-polarised): from 88 s (bands at 10 k-points) to 3.5 min (bands at 59 k-points) on 16 vCPUs (AMD EPYC), summing to 6.7 min.", "PBEsol+U DFPT Γ-point phonons, permittivity and Born charges with their ground state (68 atoms, 40 k-points, further k-points of its own for the field's response, spin-polarised): 94 min on 16 vCPUs (AMD EPYC).", "PBEsol+U single point with Berry-phase polarisation, 8 runs (68 atoms, 120 k-points, spin-polarised): 2.6 to 5.1 min each on 16 vCPUs (AMD EPYC), summing to 29 min.", "PBEsol+U single point with Berry-phase polarisation (68 atoms, 120 k-points, spin-polarised): 3.3 min on 32 vCPUs (AMD EPYC).", "Together these used 41 vCPU-hours."]}}